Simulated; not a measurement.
{"formula": "Ga4TiO8", "space_group": "C2/m", "property": "point defect", "of": {"defect": "Ni on Ga's site", "site": ["Ga", "4i", 0.2402, 0, 0.6362]}, "method": {"name": "r²SCAN supercell at one k-point, searched from several starting structures in PBEsol, relaxed in VASP, given its energies by single points in our DFT code, corrected for its size, and set against HSE06's band edges", "program": "VASP 6.6.1 for the supercells' structures, with our DFT code for their energies, our DFT code for the band edges and the permittivity, and pydefect 0.10.1 for the correction", "known_error": "Twenty-nine levels of Ti to Cu, nearly all in tetrahedral semiconductors, were 0.2 eV from measured ones on average, but both in gaps of over 3.5 eV were 0.8 too high; formation energies were 0.5 eV off for Schottky and Frenkel pairs, nearly all in halides, and a like calculation of neutral oxygen vacancies was 0.8 eV off. All those tests but the oxygen vacancies' had VASP's energies for the supercells, and not our DFT code's. The cells weren't relaxed again in our DFT code, which would usually change the energies only slightly. A capture's relaxation and emission peak are more sensitive to that."}, "notes": ["Only the nearest neighbours are listed, so longer bonds may be left out. In such a compound of Ti, HSE06's gap may be too wide as well as too narrow, and the levels' depths err with it. The edges' error also passes into the formation energies of charged states, and of those with a shallow or localised carrier.", "The remaining notes are on the crystal's structure and ground state.", "The gap in r²SCAN is typically 20 to 30% too narrow, by our tests."], "caution": "Some of these results are doubtful; see the notes after them.", "values": {"host_band_gap_eV": 4.26, "stable_charges": [1, 0, -1], "further_charges_may_be_stable": true, "transition_levels": [{"charges": "+1/0", "above_valence_band_eV": 1.77, "below_conduction_band_eV": 2.49}, {"charges": "0/-1", "above_valence_band_eV": 2.08, "below_conduction_band_eV": 2.18}], "formation_energy_with_fermi_level_at_valence_band_top_eV": {"+1": -0.8, "0": 0.96, "-1": 3.04}, "formation_energy_with_fermi_level_in_mid_gap_eV": 0.91, "growth_for_these_energies": {"favours_the_defect": "most", "chemical_potentials_from_elements_at_0_K_eV": {"Ni": -1.52, "Ga": -3.57}, "in_equilibrium_with": ["O₂ gas at 1000 K and 1 bar", "solid Ga₂O₃ from the Materials Project", "solid NiGa₂O₄ from OQMD"]}, "unpaired_electrons": {"+1": 0, "0": 1, "-1": 2}, "capture_of_a_carrier": {"charge_before": 0, "captures": "electron", "zero_phonon_line_eV": 2.19, "relaxation_energy_eV": 1.03, "mean_phonon_energy_meV": 72, "huang_rhys_factor": 14.3, "classical_barrier_to_nonradiative_capture_eV": 0.33, "emission_peak_if_radiative_eV": 1.16, "emission_width_at_300_K_eV": 0.68}}, "structure": {"cell": {"a": 12.234, "b": 3.023, "c": 9.495, "beta": 124.29}, "sites": [["Ga", "4i", 0.2402, 0, 0.6362], ["Ga", "4i", 0.4642, 0, 0.2877], ["Ti", "2a", 0, 0, 0], ["O", "4i", 0.1076, 0, 0.6891], ["O", "4i", 0.1657, 0, 0.2202], ["O", "4i", 0.3547, 0, 0.5406], ["O", "4i", 0.4428, 0, 0.0794]], "relaxed_in": "r²SCAN", "starting_structure": "a calculated one from the Materials Project"}, "ground_state": {"method": "r²SCAN", "program": "our DFT code", "energy_above_hull_meV_per_atom": 5, "magnetic_order": "none"}, "notes_on_the_results": {"notes": ["Charges from +3 to −3 were calculated, in a supercell of 65 atoms whose images lie 9.5 Å apart. There, at one mean-value k-point, away from Γ, VASP relaxed 35 defect structures with PBEsol, and then, with r²SCAN, the best at each charge that the defect held. A relaxation stops, often at its first step in the second functional, once it is predicted to gain under 4 meV more in the first or 8 meV in the second, and that gain is counted. One that runs out of steps may have up to 50 meV left. The size correction (after Kumagai and Oba) uses a static permittivity of 10 to 79 by axis. Of two sites it is on the one that is lowest at a charge of −1, by 0.39 eV in PBEsol. Its other charges were started only there, and on another site its levels may differ.", "Aligned by the mean electrostatic potential, HSE06's valence-band top lies 0.79 eV below r²SCAN's, and its conduction-band bottom 0.51 eV above r²SCAN's, whose gap is 2.97 eV with the supercell's settings. Unless it is said below, a deep level stays put while those edges move, so its depth changes by that edge's shift.", "The formation energies and levels are from single points in our DFT code with r²SCAN, at the same k-point, on the structures that VASP relaxed: the perfect cell's and the defect's at charges of +3, +2, +1, 0, −1, −2 and −3. The elements' energies are our DFT code's too, as the chemical potentials are. The structures, the spins, the orbitals that decide which states count and the relaxation that follows a capture are VASP's. So are r²SCAN's own gap and band edges above, and the energy by which the perfect crystal traps a carrier, which therefore compares only roughly with the energies here.", "At a charge of −1, with two unpaired electrons and 84% of the atoms' spin on one Ni, it has 6 O at 2.00 to 2.10 Å, where Ga had 6 O at 1.92 to 2.06 Å. At a charge of 0, with one unpaired electron and 77% of the atoms' spin on one Ni, it has 6 O at 1.87 to 2.07 Å, where Ga had 6 O at 1.92 to 2.06 Å. At a charge of +1, it has 6 O at 1.86 to 1.95 Å, where Ga had 6 O at 1.92 to 2.06 Å. At a charge of +2, with three unpaired electrons and 76% of the atoms' spin on one Ni and two O, it has 6 O at 1.82 to 2.06 Å, where Ga had 6 O at 1.92 to 2.06 Å.", "At a charge of +3 it or the atoms near it can rearrange, but the best such structure that was found misses being stable by 0.41 eV where it comes nearest: it has 6 O at 1.84 to 1.96 Å, where Ga had 6 O at 1.92 to 2.06 Å, and one O atom has moved 0.9 Å off its site, and two O have formed a bond of 1.45 Å.", "These energies put the crystal 5 meV per atom above its competing phases of other formulas, which is within the functional's error, so it is taken as level with them, which narrows the chemical potentials' range or fixes them.", "At a charge of 0 the defect can capture an electron from the conduction-band bottom, which frees 2.19 eV. The atoms then move, by 1.4 amu^½ Å in mass-weighted distance, and give 1.03 eV to phonons, so the emission peaks at 1.16 eV. Of that relaxation, 0.39 eV is the correction for the cell's size, mostly for the ions' polarisation beyond it. The motion and its forces are only those within the cell. By the forces that set off that motion, the phonons' mean energy is 72 meV, and so the Huang–Rhys factor is 14. That makes the band 0.64 eV wide at half its height in the cold, and 0.68 eV at 300 K. The two states' parabolas cross 0.33 eV up, which is the classical barrier to capture without light. Any error in HSE06's gap passes into these energies. Stiff modes rule the phonons' mean energy, so the Huang–Rhys factor is a lower bound. This isn't the light of a transition within Ni's own d or f shells, which wasn't calculated. The electron is taken from its band's edge, though by this method it first traps itself in this crystal, by 0.54 eV, which would lower the zero-phonon line by as much. In our tests in GaN, this method's emission peaks were 0.15 to 0.9 eV too low.", "Where Ni has a partly filled d or f shell, its levels are less sure, since r²SCAN misplaces such a shell. At a charge of +3 a state with two unpaired electrons lay lowest in PBEsol, but had some of its charge in a band. So the one that was kept, with no unpaired electrons, may be an excited state, and that charge more stable than it seems.", "At a charge of +2, but for the move of the valence-band top to HSE06's, holes are bound hardly more deeply than in the perfect crystal, if at all, and may lie on the host. So that charge isn't counted. Whether a charge more positive than +1 is stable isn't known, since that turns on an energy that this method can't give.", "These numbers aren't settled, and are only for information. With the Fermi level at the valence-band top, the formation energy came out at −0.42 eV at a charge of +3, −0.83 eV at +2 and 7.61 eV at −2. Counted from the valence-band top, the runs put the level (+2/+1) at 0.03 eV.", "With the Fermi level at the valence-band top, the formation energy is 13.78 eV at a charge of −3. By these runs that charge is never stable, and in a larger cell the defect may not keep it.", "O₂ is taken as no richer than at 1000 K and 1 bar, and all else is at 0 K. With the Fermi level less than 0.80 eV above the valence-band top, or less than 1.22 eV below the conduction-band bottom, its energy is below zero, so it would form until it had pushed the Fermi level back."]}, "run_times": {"this_property": ["Our DFT code, r²SCAN single point (13 atoms, 81 k-points): 9 s on 4 vCPUs (AMD EPYC).", "Our DFT code, HSE06 single point with band energies (13 atoms, 81 k-points, bands at 1 k-point): 51 s on 16 vCPUs (AMD EPYC).", "Our DFT code, r²SCAN single point with band energies (13 atoms, 135 k-points, bands at 4 k-points): 10 s on 4 vCPUs (AMD EPYC).", "Our DFT code, r²SCAN DFPT Γ-point phonons, permittivity and Born charges with their ground state (13 atoms, 81 k-points, further k-points of its own for the field's response): 31 s on 16 vCPUs (AMD EPYC).", "Our DFT code, r²SCAN DFPT Γ-point phonons with their ground state (13 atoms, 240 k-points): 30 s on 16 vCPUs (AMD EPYC).", "pydefect, finite-size charge corrections, 43 runs: 2 to 4 s each on 4 vCPUs (AMD EPYC), summing to 2.1 min.", "Our DFT code, r²SCAN single point, 8 runs (65 atoms, 1 k-point): from 22 s (charged cell) to 69 s (spin-polarised, charged cell) on 4 vCPUs (Intel Xeon), summing to 5.5 min.", "Its runs, timed or not, include those on the perfect crystal, and any on an element, but not those behind its hull of competing phases."]}}